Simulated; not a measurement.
{"subject": "Diffusion of Na along the (11-22)[1-100] symmetric tilt boundary of Ru (hcp)", "series": ["Solutes and the host's own atoms diffusing along the (11-22)[1-100] symmetric tilt boundary of Ru (hcp), in which the moving element changes", "Diffusion of Na along grain boundaries of Ru (hcp), in which the boundary changes", "Diffusion of Na along the (11-22)[1-100] symmetric tilt boundary of metals, in which the host changes"], "method": "Plane-wave PAW r²SCAN, at a cutoff of 450 eV, with no spin–orbit coupling, zero-point energy, tunnelling or entropy. The periodic cell has 176 sites and one defect, 10.1 Å from its images. Its size is fixed, as are the atoms at its second boundary, 12.7 Å away. The perfect crystal's cell has 96 sites, and meshes that are about as dense. A learned potential proposed the defect's forms and the hops between them, some of several atoms at once, within about 4.5 Å of the boundary. An optimiser of ours then relaxed on r²SCAN's forces the forms that might be lowest, and the forms and saddles of the lowest routes, aiming at 0.03 eV/Å, on 4 k-points and with a Gaussian smearing of 0.25 eV. Those runs had no spin. It passed by those of the host's hops that the potential, corrected by the case's DFT results, put about 0.3 eV or more under their route's top. Hops in which atoms pass from site to site in a ring round the cell were left out. Each relaxed hop was traced from end to end, in steps that move no atom by more than about 1 Å, so a short one may have no points but its ends and its top. No frequencies were calculated. Each energy is a single point on 25 k-points, with a search for lower electronic states, extrapolated from a smearing of 0.15 eV. There the program solves a few k-points and interpolates to the rest, and the search's trials take a coarser mesh. The other methods are such single points on r²SCAN's deciding structures, on 25 k-points, scaled to their own volume of Ru: PBEsol (360 eV, lengths × 0.9954) and RPBE (360 eV, lengths × 1.0116). Lengths, charges and moments are r²SCAN's. A route is a chain of hops that carries Na on without end, at least partly along the named direction, and its migration barrier is its highest point over that defect's lowest form. A guest and its vacancy or extra atom travel together, within about half the cell's width, so routes on which they part are left out. Each activation energy counts from the lowest state in its own cell, so where the boundary binds the mover it can have a higher one than the crystal and still carry more. An activation energy adds the cost of forming that defect from the lowest state of Na in the same cell, with the host's atoms taken from or given to the perfect crystal.", "known_errors": "In random cases without a gap, a second search, twice as hard and on another potential, changed the easiest direction's value by 0.03 eV on average (2% of the mean value), and by over 0.1 eV in 4 of 32, and the other direction's by 0.02 eV on average (1% of the mean value), and by over 0.1 eV in 3 of 32. In tests, mostly of metals' grain boundaries, a new search in a cell of about twice the area changed the easiest direction's value by 0.15 eV on average (8% of the mean value), and by over 0.1 eV in 7 of 12, and the other direction's by 0.13 eV on average (6% of the mean value), and by over 0.1 eV in 3 of 11. One ordered boundary or interface at 0 K isn't a real one, which is more disordered and has many routes.", "lab_check": "This sort missed its lab check, of activation energies in metals. Differences between guests in one metal were off by 0.41 eV, or 148% of their measured size. Differences between metals' self-diffusion were off by 0.50 eV, or 54% of their measured size. Most guests' measurements are of the triple product, which includes segregation, and were compared with the route's top over the guest in the perfect crystal. The median of three of our higher-energy boundaries stood for a polycrystal. Each was taken in its easiest direction, though a real polycrystal needs the harder ones too.", "clean_boundary": {"method": "r²SCAN", "crystal": "hcp", "disorientation_deg": 64.8, "energy_J_m2": 0.768, "excess_volume_A": 0.13, "work_of_separation_J_m2": 6.07, "roomiest_hole_radius_A": 2.03, "roomiest_hole_radius_in_the_bulk_A": 1.89, "repeat_in_coincidence_cells": 1, "found_by": "A search of 2,347 trials on interatomic potentials, ranked by the learned PET-MAD, varied the grains' slide, the boundary's number of atoms and its repeat, at the crystal's composition. r²SCAN relaxed the lowest candidates, and this is the lowest of those that ended soundly, or the simplest that ties with it."}, "in_the_perfect_crystal": [{"defect": "Na on a site", "searched": {"PET-MAD": {"starts": 5, "forms": 1}, "r²SCAN": {"forms": 1}}, "forms": [{"form": "A", "Na": {"neighbours_A": {"Ru": [2.7, 2.7, 2.7, 2.7, 2.7, 2.7, 2.75, 2.75, 2.75, 2.75, 2.75, 2.75]}, "next_atom_beyond_those_A": 3.76, "Voronoi_volume_A3": 14.3, "from_the_nearest_Ru_site_A": 0.0, "Bader_charge_e": 0.73}, "over_the_lowest_form_eV": {"r²SCAN": 0.0}}], "lowest_form_over_the_lowest_state_of_Na_here_eV": {"r²SCAN": 0.0, "PBEsol": 0.0, "RPBE": 0.0}}, {"defect": "Na in place of Ru, with one Ru vacancy", "searched": {"PET-MAD": {"starts": 40, "forms": 9, "paths": 30}, "r²SCAN": {"forms": 4, "paths": 3, "further_tops_looked_at": 2}}, "forms": [{"form": "A", "Na": {"neighbours_A": {"Ru": [2.62, 2.63, 2.65, 2.65, 2.76, 2.76, 2.78, 2.87, 2.88, 2.88, 2.88]}, "next_atom_beyond_those_A": 3.57, "Voronoi_volume_A3": 16.2, "from_the_nearest_Ru_site_A": 0.27, "Bader_charge_e": 0.74}, "emptiest_Ru_site_before_it_was_emptied": {"neighbours_A": {"Ru": [2.64, 2.64, 2.64, 2.64, 2.64, 2.64, 2.7, 2.7, 2.7, 2.7, 2.7, 2.7]}, "next_atom_beyond_those_A": 3.78, "Voronoi_volume_A3": 13.5}, "nearest_atom_to_that_site_now_A": 2.37, "Na_to_that_A": 2.37, "over_the_lowest_form_eV": {"r²SCAN": 0.0}}, {"form": "B", "Na": {"neighbours_A": {"Ru": [2.63, 2.64, 2.68, 2.69, 2.7, 2.7, 2.8, 2.8, 2.85, 2.85, 2.98]}, "next_atom_beyond_those_A": 3.57, "Voronoi_volume_A3": 16.1, "from_the_nearest_Ru_site_A": 0.24, "Bader_charge_e": 0.73}, "emptiest_Ru_site_before_it_was_emptied": {"neighbours_A": {"Ru": [2.64, 2.64, 2.64, 2.64, 2.64, 2.64, 2.7, 2.7, 2.7, 2.7, 2.7, 2.7]}, "next_atom_beyond_those_A": 3.78, "Voronoi_volume_A3": 13.5}, "nearest_atom_to_that_site_now_A": 2.46, "Na_to_that_A": 2.46, "over_the_lowest_form_eV": {"r²SCAN": 0.07}}], "lowest_form_over_the_lowest_state_of_Na_here_eV": {"r²SCAN": 2.37, "PBEsol": 2.56, "RPBE": 2.19}, "main_hops": [{"hop": 1, "between_forms": ["B", "B"], "atoms_that_move_A": [["Na", 2.23]], "Na_at_the_top": {"neighbours_A": {"Ru": [2.45, 2.48, 2.49, 2.57, 2.92, 2.92, 2.92, 2.92]}, "next_atom_beyond_those_A": 3.49, "Voronoi_volume_A3": 17.6, "Bader_charge_e": 0.74}, "top_over_its_two_ends_eV": {"r²SCAN": [0.42, 0.42]}, "top_over_the_lowest_form_eV": {"r²SCAN": 0.49}}, {"hop": 2, "between_forms": ["B", "B"], "atoms_that_move_A": [["Ru", 2.83]], "Ru_at_the_top": {"neighbours_A": {"Ru": [2.36, 2.47, 2.47, 2.81, 2.82, 2.82, 2.82], "Na": [2.54]}, "next_atom_beyond_those_A": 3.47, "Voronoi_volume_A3": 16.8, "Bader_charge_e": 0.01}, "top_over_its_two_ends_eV": {"r²SCAN": [2.17, 2.17]}, "top_over_the_lowest_form_eV": {"r²SCAN": 2.24}}, {"hop": 3, "between_forms": ["B", "one that isn't listed"], "atoms_that_move_A": [["Ru", 2.61]], "Ru_at_the_top": {"neighbours_A": {"Ru": [2.4, 2.44, 2.44, 2.53, 2.8, 2.8, 2.83, 2.83]}, "next_atom_beyond_those_A": 3.41, "Voronoi_volume_A3": 16.7, "Bader_charge_e": 0.04}, "top_over_the_lowest_form_eV": {"r²SCAN": 2.25}}], "lowest_route_in_any_direction": {"hops_in_a_repeat": 5, "repeat_A": 2.7, "highest_hop": 3, "migration_barrier_eV": {"r²SCAN": 2.25, "PBEsol": 2.35, "RPBE": 2.1}}}, {"defect": "Na as an interstitial, or on a site beside an interstitial Ru atom", "not_calculated": "The learned potential put this defect's forms, and any routes that it found, over 1 eV above another's."}], "at_the_boundary": [{"defect": "Na on a site", "searched": {"PET-MAD": {"starts": 20, "forms": 4}, "r²SCAN": {"forms": 3}}, "forms": [{"form": "A", "Na": {"height_A": 0.0, "neighbours_A": {"Ru": [2.68, 2.75, 2.75, 2.75, 2.75, 2.77, 2.77, 2.78, 2.78, 2.78, 2.8, 2.8]}, "next_atom_beyond_those_A": 3.71, "Voronoi_volume_A3": 15.2, "from_the_nearest_Ru_site_A": 0.09, "Bader_charge_e": 0.74}, "over_the_lowest_form_eV": {"r²SCAN": 0.0}}], "lowest_form_over_the_lowest_state_of_Na_here_eV": {"r²SCAN": 0.0, "PBEsol": 0.0, "RPBE": 0.0}}, {"defect": "Na in place of Ru, with one Ru vacancy", "searched": {"PET-MAD": {"starts": 164, "forms": 133, "paths": 436}, "r²SCAN": {"forms": 11, "paths": 11}}, "forms": [{"form": "A", "Na": {"height_A": 0.01, "neighbours_A": {"Ru": [2.55, 2.61, 2.66, 2.86, 2.87, 2.95, 2.96]}, "next_atom_beyond_those_A": 3.29, "Voronoi_volume_A3": 18.8, "from_the_nearest_Ru_site_A": 1.25, "Bader_charge_e": 0.76}, "emptiest_Ru_site_before_it_was_emptied": {"height_A": 1.25, "neighbours_A": {"Ru": [2.5, 2.61, 2.63, 2.65, 2.65, 2.67, 2.67, 2.67, 2.68, 2.75, 2.76]}, "next_atom_beyond_those_A": 3.64, "Voronoi_volume_A3": 13.8}, "nearest_atom_to_that_site_now_A": 1.27, "Na_to_that_A": 1.27, "over_the_lowest_form_eV": {"r²SCAN": 0.0}}, {"form": "B", "Na": {"height_A": 1.11, "neighbours_A": {"Ru": [2.51, 2.61, 2.69, 2.74, 2.75, 2.77, 2.84, 2.85, 2.86, 2.87]}, "next_atom_beyond_those_A": 3.43, "Voronoi_volume_A3": 16.7, "from_the_nearest_Ru_site_A": 0.26, "Bader_charge_e": 0.73}, "emptiest_Ru_site_before_it_was_emptied": {"height_A": 0.0, "neighbours_A": {"Ru": [2.65, 2.65, 2.67, 2.67, 2.69, 2.69, 2.73, 2.73, 2.75, 2.75, 2.76, 2.76]}, "next_atom_beyond_those_A": 3.81, "Voronoi_volume_A3": 14.2}, "nearest_atom_to_that_site_now_A": 2.41, "Na_to_that_A": 2.41, "over_the_lowest_form_eV": {"r²SCAN": 1.08}}, {"form": "C", "Na": {"height_A": 1.21, "neighbours_A": {"Ru": [2.54, 2.67, 2.67, 2.68, 2.72, 2.72, 2.74, 2.75, 2.76, 2.77, 2.8]}, "next_atom_beyond_those_A": 3.55, "Voronoi_volume_A3": 14.6, "from_the_nearest_Ru_site_A": 0.07, "Bader_charge_e": 0.73}, "emptiest_Ru_site_before_it_was_emptied": {"height_A": 1.25, "neighbours_A": {"Ru": [2.5, 2.61, 2.63, 2.65, 2.65, 2.67, 2.67, 2.67, 2.68, 2.75, 2.76]}, "next_atom_beyond_those_A": 3.64, "Voronoi_volume_A3": 13.8}, "nearest_atom_to_that_site_now_A": 2.25, "Na_to_that_A": 3.64, "over_the_lowest_form_eV": {"r²SCAN": 1.2}}, {"form": "D", "Na": {"height_A": 1.25, "neighbours_A": {"Ru": [2.52, 2.65, 2.68, 2.7, 2.71, 2.72, 2.72, 2.73, 2.74, 2.79, 2.83]}, "next_atom_beyond_those_A": 3.61, "Voronoi_volume_A3": 14.6, "from_the_nearest_Ru_site_A": 0.02, "Bader_charge_e": 0.72}, "emptiest_Ru_site_before_it_was_emptied": {"height_A": 1.25, "neighbours_A": {"Ru": [2.5, 2.61, 2.63, 2.65, 2.65, 2.67, 2.67, 2.67, 2.68, 2.75, 2.76]}, "next_atom_beyond_those_A": 3.64, "Voronoi_volume_A3": 13.8}, "nearest_atom_to_that_site_now_A": 2.37, "Na_to_that_A": 3.65, "over_the_lowest_form_eV": {"r²SCAN": 1.34}}], "lowest_form_over_the_lowest_state_of_Na_here_eV": {"r²SCAN": 1.38, "PBEsol": 1.51, "RPBE": 1.21}, "main_hops": [{"hop": 1, "between_forms": ["one that isn't listed", "D"], "atoms_that_move_A": [["Ru", 2.29]], "Ru_at_the_top": {"height_A": 0.1, "neighbours_A": {"Ru": [2.5, 2.55, 2.55, 2.75, 2.8, 2.97, 3.11], "Na": [2.86]}, "next_atom_beyond_those_A": 3.29, "Voronoi_volume_A3": 17.8, "Bader_charge_e": 0.06, "moment_muB": 0.97}, "top_over_the_lowest_form_eV": {"r²SCAN": 2.1}}, {"hop": 2, "between_forms": ["A", "D"], "atoms_that_move_A": [["Ru", 2.53], ["Na", 1.27]], "Na_at_the_top": {"height_A": 1.1, "neighbours_A": {"Ru": [2.57, 2.62, 2.65, 2.74, 2.77, 2.78, 2.78, 2.78, 2.79, 2.81, 2.82]}, "next_atom_beyond_those_A": 3.39, "Voronoi_volume_A3": 15.2, "Bader_charge_e": 0.73}, "top_over_its_two_ends_eV": {"r²SCAN": [2.17, 0.83]}, "top_over_the_lowest_form_eV": {"r²SCAN": 2.17}}, {"hop": 3, "between_forms": ["one that isn't listed", "one that isn't listed"], "atoms_that_move_A": [["Ru", 2.74]], "Ru_at_the_top": {"height_A": 0.74, "neighbours_A": {"Ru": [2.36, 2.45, 2.47]}, "next_atom_beyond_those_A": 2.77, "Voronoi_volume_A3": 17.4, "Bader_charge_e": 0.11}, "top_over_the_lowest_form_eV": {"r²SCAN": 2.6}}, {"hop": 4, "between_forms": ["C", "B"], "atoms_that_move_A": [["Ru", 2.71]], "Ru_at_the_top": {"height_A": 0.64, "neighbours_A": {"Ru": [2.29, 2.44, 2.53, 2.77, 2.78, 2.92], "Na": [2.88]}, "next_atom_beyond_those_A": 3.01, "Voronoi_volume_A3": 17.5, "Bader_charge_e": 0.04}, "top_over_its_two_ends_eV": {"r²SCAN": [1.47, 1.58]}, "top_over_the_lowest_form_eV": {"r²SCAN": 2.67}}], "lowest_route_along_[1-100]": {"hops_in_a_repeat": 18, "repeat_A": {"[1-100]": 4.68, "[11-2-3]": 5.05}, "highest_hop": 4, "migration_barrier_eV": {"r²SCAN": 2.67, "PBEsol": 2.79, "RPBE": 2.55}}, "lowest_route_along_[11-2-3]": {"hops_in_a_repeat": 10, "repeat_A": {"[1-100]": 0.0, "[11-2-3]": 5.05}, "highest_hop": 2, "migration_barrier_eV": {"r²SCAN": 2.17, "PBEsol": 2.24, "RPBE": 2.09}}}, {"defect": "Na as an interstitial, or on a site beside an interstitial Ru atom", "not_calculated": "The learned potential put this defect's forms, and any routes that it found, over 1 eV above another's."}], "result": {"in the perfect crystal": {"carried_in_r²SCAN_by": "Na in place of Ru, with one Ru vacancy", "activation_energy_eV": {"r²SCAN": 4.62, "PBEsol": 4.91, "RPBE": 4.29}}, "along [1-100]": {"carried_in_r²SCAN_by": "Na in place of Ru, with one Ru vacancy", "activation_energy_eV": {"r²SCAN": 4.04, "PBEsol": 4.3, "RPBE": 3.76}}, "along [11-2-3]": {"carried_in_r²SCAN_by": "Na in place of Ru, with one Ru vacancy", "activation_energy_eV": {"r²SCAN": 3.55, "PBEsol": 3.75, "RPBE": 3.3}}, "segregation_energy_eV_negative_if_bound": {"r²SCAN": -0.59, "PBEsol": -0.61, "RPBE": -0.58}, "easiest_top_over_the_lowest_state_in_the_perfect_crystal_eV": {"r²SCAN": 2.95, "PBEsol": 3.14, "RPBE": 2.72}, "easiest_direction_less_the_perfect_crystal_eV": {"r²SCAN": -1.08, "PBEsol": -1.16, "RPBE": -0.99}, "agreement": "The methods agree on the sign. In r²SCAN, PBEsol and RPBE the activation energy is lower along the boundary. They span 0.17 eV, or 15% of the largest.", "with_the_segregation_energy_counted": {"about": "That difference plus the segregation energy is the change in the activation energy of the flux of Na, while it's dilute and in equilibrium with the perfect crystal. A strongly bound one soon fills its sites, and then gains less.", "easiest_direction_less_the_perfect_crystal_eV": {"r²SCAN": -1.67, "PBEsol": -1.77, "RPBE": -1.57}, "agreement": "The methods agree on the sign. In r²SCAN, PBEsol and RPBE that flux has a lower activation energy along the boundary. They span 0.20 eV, or 11% of the largest."}, "log10_rates": {"about": "The common logarithm of (kT/h) exp(−E/kT), per second, with that activation energy as E. The prefactor is assumed, and entropies and correlation are left out, so it may be off by a few powers of ten.", "at_100_C": {"easiest direction": {"r²SCAN": -35.1, "PBEsol": -37.8, "RPBE": -31.7, "spread": 6.1}, "perfect crystal": {"r²SCAN": -49.5, "PBEsol": -53.4, "RPBE": -45.1, "spread": 8.3}}, "at_400_C": {"easiest direction": {"r²SCAN": -13.4, "PBEsol": -14.9, "RPBE": -11.6, "spread": 3.3}, "perfect crystal": {"r²SCAN": -21.4, "PBEsol": -23.6, "RPBE": -19.0, "spread": 4.6}}}}, "structures": {"of": "Na in place of Ru, with one Ru vacancy, at the boundary, relaxed in r²SCAN", "cell_A": [[9.3673, 5.0477, 0.0], [0.0, 10.0955, 0.0], [0.0, 0.0, 25.3809]], "boundary_at_z_A": 12.69, "symbols": "Ru Ru Ru Ru Ru Ru Ru Ru Ru Ru Ru Ru Ru Ru Ru Ru Ru Ru Ru Ru Ru Ru Ru Ru Ru Ru Ru Ru Ru Ru Ru Ru Ru Ru Ru Ru Ru Ru Ru Ru Ru Ru Ru Ru Ru Ru Ru Ru Ru Ru Ru Ru Ru Ru Ru Ru Ru Ru Ru Ru Ru Ru Ru Ru Ru Ru Ru Ru Ru Ru Ru Ru Ru Ru Ru Ru Ru Ru Ru Ru Ru Ru Ru Ru Ru Ru Ru Ru Ru Ru Ru Ru Ru Ru Ru Ru Ru Ru Ru Ru Ru Ru Ru Ru Ru Ru Ru Ru Ru Ru Ru Ru Ru Ru Ru Ru Ru Ru Ru Ru Ru Ru Ru Ru Ru Ru Ru Ru Ru Ru Ru Ru Ru Ru Ru Ru Ru Ru Ru Ru Ru Ru Ru Ru Ru Ru Ru Ru Ru Ru Ru Ru Ru Ru Ru Ru Ru Ru Ru Ru Ru Ru Ru Ru Ru Ru Ru Ru Ru Ru Ru Ru Ru Ru Na", "lowest_form_A": [[0.76, 2.33, 0.0], [1.58, 4.86, 0.0], [3.11, 3.06, 1.25], [3.92, 0.54, 1.25], [3.11, 3.06, 24.13], [3.92, 0.54, 24.13], [0.76, 7.38, 0.0], [1.58, 9.9, 0.0], [3.11, 8.11, 1.25], [3.92, 5.59, 1.25], [3.11, 8.11, 24.13], [3.92, 5.59, 24.13], [5.45, 7.38, 0.0], [6.26, 9.9, 0.0], [7.79, 8.11, 1.25], [8.6, 5.59, 1.25], [7.79, 8.11, 24.13], [8.6, 5.59, 24.13], [5.45, 12.43, 0.0], [6.26, 14.95, 0.0], [7.79, 13.16, 1.25], [8.6, 10.64, 1.25], [7.79, 13.16, 24.13], [8.6, 10.64, 24.13], [1.58, 1.25, 2.33], [0.76, 3.77, 2.33], [3.91, 1.97, 3.51], [3.12, 4.5, 3.51], [1.56, 2.69, 4.63], [0.79, 0.17, 4.63], [3.91, 3.43, 5.79], [3.12, 0.91, 5.79], [0.78, 1.62, 6.91], [1.56, 4.14, 6.92], [3.12, 2.35, 8.09], [3.9, 4.87, 8.08], [0.8, 3.07, 9.25], [1.57, 0.56, 9.2], [3.9, 1.28, 10.36], [3.08, 3.79, 10.39], [0.73, 4.53, 11.43], [4.05, 2.64, 12.69], [3.2, 0.13, 12.69], [0.73, 4.53, 13.95], [3.08, 3.79, 15.0], [3.9, 1.27, 15.02], [0.8, 3.07, 16.13], [1.57, 0.56, 16.18], [3.12, 2.35, 17.29], [3.9, 4.87, 17.3], [0.78, 1.62, 18.47], [1.56, 4.14, 18.46], [3.91, 3.43, 19.59], [3.12, 0.91, 19.59], [1.56, 2.69, 20.75], [0.78, 0.17, 20.75], [3.91, 1.97, 21.87], [3.12, 4.5, 21.87], [0.76, 3.77, 23.05], [1.58, 1.25, 23.05], [1.58, 6.3, 2.33], [0.76, 8.82, 2.33], [3.9, 7.02, 3.51], [3.12, 9.54, 3.51], [1.56, 7.74, 4.63], [0.78, 5.22, 4.63], [3.9, 8.48, 5.78], [3.12, 5.94, 5.8], [0.78, 6.67, 6.92], [1.56, 9.2, 6.94], [3.13, 7.4, 8.07], [3.9, 9.93, 8.06], [0.78, 8.12, 9.19], [1.57, 5.59, 9.2], [3.9, 6.3, 10.36], [3.1, 8.83, 10.36], [1.58, 7.03, 11.44], [0.82, 9.54, 11.48], [3.94, 7.72, 12.69], [3.1, 5.19, 12.69], [1.58, 7.03, 13.94], [0.82, 9.54, 13.91], [3.1, 8.83, 15.02], [3.9, 6.3, 15.02], [0.78, 8.12, 16.19], [1.57, 5.59, 16.18], [3.13, 7.4, 17.31], [3.9, 9.93, 17.32], [0.78, 6.67, 18.46], [1.56, 9.2, 18.44], [3.9, 8.48, 19.6], [3.12, 5.94, 19.58], [1.56, 7.74, 20.76], [0.78, 5.22, 20.75], [3.91, 7.02, 21.87], [3.12, 9.54, 21.87], [0.76, 8.82, 23.05], [1.58, 6.3, 23.05], [6.26, 6.3, 2.33], [5.44, 8.82, 2.33], [8.59, 7.02, 3.51], [7.8, 9.54, 3.51], [6.24, 7.74, 4.63], [5.46, 5.22, 4.63], [8.59, 8.48, 5.79], [7.8, 5.95, 5.79], [5.47, 6.66, 6.92], [6.25, 9.19, 6.91], [7.81, 7.4, 8.06], [8.6, 9.92, 8.07], [5.45, 8.12, 9.18], [6.28, 5.6, 9.2], [8.61, 6.32, 10.37], [7.79, 8.85, 10.35], [6.25, 7.03, 11.42], [5.44, 9.55, 11.43], [8.37, 7.83, 12.69], [7.78, 5.27, 12.69], [6.25, 7.03, 13.96], [5.44, 9.55, 13.95], [7.79, 8.85, 15.04], [8.61, 6.32, 15.01], [5.45, 8.12, 16.2], [6.28, 5.6, 16.18], [7.81, 7.4, 17.32], [8.6, 9.92, 17.31], [5.47, 6.66, 18.47], [6.25, 9.19, 18.47], [8.59, 8.48, 19.59], [7.81, 5.95, 19.6], [6.24, 7.74, 20.76], [5.46, 5.22, 20.76], [8.59, 7.02, 21.88], [7.8, 9.54, 21.87], [5.44, 8.82, 23.05], [6.26, 6.3, 23.06], [6.26, 11.34, 2.32], [5.45, 13.87, 2.33], [8.59, 12.07, 3.51], [7.8, 14.59, 3.51], [6.25, 12.79, 4.63], [5.47, 10.26, 4.63], [8.59, 13.53, 5.79], [7.81, 11.0, 5.79], [5.46, 11.71, 6.91], [6.25, 14.23, 6.91], [7.8, 12.44, 8.07], [8.59, 14.97, 8.07], [5.46, 13.18, 9.19], [6.23, 10.65, 9.2], [8.61, 11.37, 10.37], [7.81, 13.9, 10.36], [6.28, 12.09, 11.43], [5.46, 14.61, 11.44], [8.59, 12.82, 12.69], [7.75, 10.32, 12.69], [6.28, 12.1, 13.95], [5.46, 14.61, 13.94], [7.81, 13.9, 15.02], [8.61, 11.37, 15.01], [5.46, 13.18, 16.19], [6.23, 10.65, 16.18], [7.8, 12.44, 17.31], [8.59, 14.98, 17.31], [5.46, 11.71, 18.47], [6.25, 14.23, 18.47], [8.59, 13.53, 19.59], [7.81, 11.0, 19.59], [6.25, 12.79, 20.75], [5.46, 10.26, 20.75], [8.59, 12.07, 21.87], [7.8, 14.59, 21.87], [5.45, 13.87, 23.05], [6.26, 11.34, 23.06], [1.45, 2.06, 12.7]], "top_of_the_easiest_route_A": [[0.76, 2.33, 0.0], [1.58, 4.86, 0.0], [3.11, 3.06, 1.25], [3.92, 0.54, 1.25], [3.11, 3.06, 24.13], [3.92, 0.54, 24.13], [0.76, 7.38, 0.0], [1.58, 9.9, 0.0], [3.11, 8.11, 1.25], [3.92, 5.59, 1.25], [3.11, 8.11, 24.13], [3.92, 5.59, 24.13], [5.45, 7.38, 0.0], [6.26, 9.9, 0.0], [7.79, 8.11, 1.25], [8.6, 5.59, 1.25], [7.79, 8.11, 24.13], [8.6, 5.59, 24.13], [5.45, 12.43, 0.0], [6.26, 14.95, 0.0], [7.79, 13.16, 1.25], [8.6, 10.64, 1.25], [7.79, 13.16, 24.13], [8.6, 10.64, 24.13], [1.58, 1.25, 2.32], [0.76, 3.77, 2.33], [3.9, 1.97, 3.51], [3.11, 4.49, 3.51], [1.55, 2.68, 4.63], [0.77, 0.16, 4.63], [3.89, 3.42, 5.79], [3.11, 0.9, 5.79], [0.76, 1.62, 6.91], [1.54, 4.13, 6.92], [3.1, 2.34, 8.09], [3.88, 4.87, 8.07], [0.75, 3.09, 9.21], [1.54, 0.51, 9.15], [3.93, 1.25, 10.34], [3.1, 3.82, 10.35], [0.73, 4.53, 11.55], [3.94, 2.7, 12.75], [3.16, 0.16, 12.74], [1.28, 3.19, 13.77], [3.22, 3.85, 15.11], [3.92, 1.28, 15.04], [0.8, 3.11, 16.22], [1.59, 0.57, 16.19], [3.14, 2.35, 17.31], [3.94, 4.89, 17.35], [0.8, 1.64, 18.46], [1.58, 4.16, 18.49], [3.92, 3.44, 19.6], [3.14, 0.92, 19.6], [1.57, 2.7, 20.76], [0.8, 0.18, 20.75], [3.92, 1.98, 21.88], [3.13, 4.5, 21.88], [0.77, 3.78, 23.05], [1.58, 1.25, 23.06], [1.58, 6.29, 2.32], [0.76, 8.82, 2.33], [3.9, 7.02, 3.51], [3.11, 9.54, 3.51], [1.55, 7.74, 4.62], [0.77, 5.21, 4.62], [3.89, 8.47, 5.78], [3.1, 5.94, 5.8], [0.77, 6.66, 6.92], [1.54, 9.18, 6.93], [3.1, 7.38, 8.08], [3.88, 9.92, 8.07], [0.76, 8.09, 9.18], [1.54, 5.56, 9.23], [3.9, 6.31, 10.37], [3.08, 8.83, 10.37], [1.56, 7.01, 11.45], [0.76, 9.45, 11.45], [3.93, 7.74, 12.7], [3.08, 5.16, 12.7], [1.57, 7.01, 13.96], [0.85, 9.56, 13.88], [3.1, 8.82, 15.02], [3.93, 6.34, 15.02], [0.79, 8.12, 16.18], [1.57, 5.6, 16.14], [3.14, 7.4, 17.31], [3.93, 9.92, 17.32], [0.81, 6.68, 18.46], [1.58, 9.21, 18.44], [3.92, 8.48, 19.6], [3.14, 5.96, 19.6], [1.57, 7.75, 20.76], [0.79, 5.22, 20.76], [3.92, 7.03, 21.88], [3.13, 9.55, 21.87], [0.77, 8.82, 23.05], [1.58, 6.3, 23.06], [6.26, 6.29, 2.32], [5.44, 8.82, 2.33], [8.58, 7.02, 3.51], [7.79, 9.54, 3.51], [6.23, 7.73, 4.63], [5.45, 5.21, 4.62], [8.57, 8.47, 5.79], [7.79, 5.94, 5.79], [5.45, 6.65, 6.91], [6.23, 9.18, 6.9], [7.79, 7.4, 8.06], [8.57, 9.91, 8.07], [5.44, 8.11, 9.18], [6.25, 5.58, 9.2], [8.52, 6.28, 10.33], [7.77, 8.83, 10.35], [6.22, 7.01, 11.43], [5.43, 9.54, 11.44], [8.46, 7.8, 12.66], [7.79, 5.25, 12.67], [6.27, 7.04, 13.94], [5.45, 9.56, 13.94], [7.83, 8.87, 15.02], [8.66, 6.34, 14.98], [5.51, 8.13, 16.18], [6.3, 5.62, 16.18], [7.84, 7.42, 17.31], [8.61, 9.93, 17.31], [5.49, 6.68, 18.47], [6.27, 9.2, 18.47], [8.6, 8.49, 19.6], [7.82, 5.96, 19.6], [6.26, 7.74, 20.76], [5.48, 5.22, 20.76], [8.6, 7.02, 21.87], [7.81, 9.55, 21.87], [5.45, 8.82, 23.06], [6.27, 6.3, 23.06], [6.26, 11.34, 2.32], [5.44, 13.86, 2.33], [8.58, 12.06, 3.51], [7.79, 14.59, 3.5], [6.24, 12.78, 4.63], [5.45, 10.26, 4.62], [8.58, 13.52, 5.78], [7.79, 11.0, 5.79], [5.44, 11.71, 6.91], [6.23, 14.22, 6.91], [7.79, 12.43, 8.07], [8.57, 14.96, 8.07], [5.43, 13.16, 9.19], [6.22, 10.64, 9.2], [8.58, 11.35, 10.38], [7.77, 13.87, 10.37], [6.22, 12.07, 11.45], [5.43, 14.59, 11.46], [8.59, 12.8, 12.72], [7.74, 10.3, 12.68], [6.27, 12.1, 13.95], [5.48, 14.62, 13.94], [7.82, 13.9, 15.02], [8.64, 11.39, 15.0], [5.48, 13.19, 16.2], [6.24, 10.66, 16.18], [7.83, 12.45, 17.31], [8.61, 14.99, 17.31], [5.48, 11.72, 18.47], [6.27, 14.25, 18.48], [8.61, 13.52, 19.58], [7.82, 11.01, 19.59], [6.26, 12.79, 20.76], [5.47, 10.27, 20.76], [8.6, 12.08, 21.87], [7.81, 14.6, 21.87], [5.45, 13.87, 23.05], [6.27, 11.35, 23.06], [1.5, 1.87, 11.59]]}, "run_times": ["search for forms and paths on the learned potential PET-MAD, 13 runs (95 to 176 atoms): 2 to 2,057 s each on 8 vCPUs (AMD EPYC, Intel Xeon).", "search for forms and paths on the learned potential PET-MAD, 2 runs (175 to 177 atoms): 1,190 to 6,088 s each on 16 vCPUs (AMD EPYC).", "force constants on the learned potential PET-MAD, from which DFT's optimiser starts, 8 runs (175 to 176 atoms): 49 to 249 s each on 8 vCPUs (AMD EPYC, Intel Xeon).", "r²SCAN relaxations of forms, paths and saddles in the DFT code, 9 runs (175 to 176 atoms): 13 to 85 s each on one H100.", "r²SCAN single point, with a search for lower electronic states, in the DFT code, 9 runs (175 to 176 atoms): 66 to 104 s each on one H100.", "PBEsol stresses of the perfect crystal, for its lattice, in the DFT code (2 atoms): 13 s on 16 vCPUs (AMD EPYC).", "PBEsol single point, with a search for lower electronic states, in the DFT code, 4 runs (175 to 176 atoms): 28 to 32 s each on one H100.", "RPBE stresses of the perfect crystal, for its lattice, in the DFT code (2 atoms): 13 s on 16 vCPUs (AMD EPYC).", "RPBE single point, with a search for lower electronic states, in the DFT code, 5 runs (175 to 176 atoms): 27 to 35 s each on one H100.", "r²SCAN single point, with a search for lower electronic states, in the DFT code (176 atoms): 61 s on one H200.", "PBEsol single point, with a search for lower electronic states, in the DFT code (176 atoms): 31 s on one H200.", "r²SCAN relaxations of forms, paths and saddles in the DFT code, 9 runs (95 to 96 atoms): 257 to 1,494 s each on 8 vCPUs (AMD EPYC 9755).", "r²SCAN single point, with a search for lower electronic states, in the DFT code, 7 runs (95 to 96 atoms): 676 to 1,155 s each on 8 vCPUs (AMD EPYC, AMD EPYC 9755).", "PBEsol single point, with a search for lower electronic states, in the DFT code, 5 runs (95 to 96 atoms): 238 to 473 s each on 8 vCPUs (AMD EPYC, AMD EPYC 9755).", "RPBE single point, with a search for lower electronic states, in the DFT code, 5 runs (95 to 96 atoms): 251 to 651 s each on 8 vCPUs (AMD EPYC, AMD EPYC 9755)."]}